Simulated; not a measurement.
{"formula": "Ag3GeF9", "space_group": "C2/c", "property": "refractive index and optical absorption", "method": {"name": "r²SCAN by independent particles, moved to HSE06's gap, without excitons, local fields, phonons or spin–orbit coupling", "program": "dft", "known_error": "We have no test on magnets, and in our tests on 54 other crystals with direct gaps over 1.2 eV, it missed the refractive index measured below the gap by 3% on average."}, "notes": ["The onsets share the error of HSE06's gap. We have no test on such magnets, and in our tests on 44 magnetic insulators of 3d metals HSE06 missed the measured gap by 0.7 eV on average.", "The remaining notes are on the crystal's structure and ground state.", "r²SCAN can choose the wrong magnetic order, or give one to a crystal that really has none."], "caution": "Some of these results are doubtful; see the notes after them.", "structure": {"cell": {"a": 12.953, "b": 6.05, "c": 9.912, "beta": 99.23}, "sites": [["Ag", "4e", 0, 0.449, 0.25], ["Ag", "8f", 0.1931, 0.1129, 0.8158], ["Ge", "4a", 0, 0, 0], ["F", "4c", 0.25, 0.25, 0], ["F", "8f", 0.0435, 0.2169, 0.8951], ["F", "8f", 0.0822, 0.1914, 0.4307], ["F", "8f", 0.1047, 0.0633, 0.1394], ["F", "8f", 0.1622, 0.5049, 0.2245]], "relaxed_in": "r²SCAN", "starting_structure": "a calculated one from the Alexandria database"}, "values": {"refractive_index_at_long_wavelengths": 2.6, "electronic_permittivity": 7.27, "refractive_index_at_589_nm": 1.32, "refractive_index_at_589_nm_by_polarisation": {"at 30° from c": 0.62, "along b": 1.39, "at 39° from a": 1.95}, "birefringence_at_long_wavelengths": 1.692, "birefringence_at_589_nm": 1.333, "abbe_number": null, "onset_of_direct_absorption_at_1_per_μm_eV": 1.08, "onset_above_band_gap_eV": 0.05, "onset_of_direct_absorption_at_10_per_μm_eV": 1.13, "direct_absorption_at_589_nm_per_μm": 20, "efficiency_of_an_ideal_solar_cell_0.5_μm_thick_by_direct_absorption_percent": 30.3}, "ground_state": {"method": "r²SCAN", "program": "dft", "energy_above_hull_meV_per_atom": 37, "magnetic_order": "antiferromagnetic"}, "notes_on_the_results": {"notes": ["Every transition is moved up by 0.72 eV, which makes the least direct gap 1.08 eV, as in HSE06. The band gap in HSE06 is 1.04 eV, and without phonons nothing is absorbed between the two.", "The transition across r²SCAN's least direct gap is forbidden or nearly so: its Kane energy 2|p|²/m is under 0.01 eV. No transition at that point up to 3.0 eV higher has a mean Kane energy of 1 eV. But absorption is strong just above that gap, so the transition across the least direct gap doesn't describe the edge.", "The polarisations' onsets lie close together: their spread, from where one reaches 1 per μm to where all do, is 0.06 eV.", "Up to 8 eV, the mean ε₂, smoothed by 0.1 eV, has peaks of 22 at 1.2 eV, 4.4 at 1.9 eV, 4.1 at 2.6 eV and 0.78 at 5.3 eV.", "Light of 589 nm lies above the direct gap, so the index there is the real part of a complex one, which we haven't tested and which can change fast with the wavelength. The mean index doesn't rise from 656 nm to 486, where it is 1.94 and 1.55, so it has no Abbe number.", "The mean indices, the absorption, its onsets and the efficiency are from n and k averaged over the three principal polarisations, whose permittivities are the eigenvalues of the complex tensor. The electronic permittivity is the mean of those eigenvalues in the static limit, and so needn't be the mean index squared. At 589 nm the three polarisations have indices of 0.62, 1.39 and 1.94, and coefficients 4πk/λ of 32, 10 and 18 per μm. Where the polarisations differ much, a real film or powder can be far from their mean, depending on its grains' size and orientation. Strong transitions at lower photon energies push at least one polarisation's ε₁ near or below zero there. Local fields and those transitions' lifetimes would move and weaken that resonance, so the values at this wavelength are only rough.", "Sunlight (AM1.5G) offers 46.4 mA/cm² above the band gap of 1.04 eV, of which a film 500 nm thick on a mirror, with no reflection at its front, absorbs 44.3. With only the radiative loss of a perfect absorber with that gap, a film's efficiency would be 30.3%. That is as uncertain as the absorption near the edge.", "The shift exceeds the gap that it corrects, so the strength of the absorption near the edge is uncertain. Where that absorption is strong, the index is uncertain too, even at long wavelengths. In a magnet one shift for all transitions is crude, and those within an ion's own shell, which colour many such crystals, are missing.", "The remaining notes are on the crystal's structure and ground state.", "Against the structure on which the magnetic orders were first compared, the lowest one's relaxation strains the crystal by up to 1.1% and shifts atoms by up to 0.15 Å.", "Without a U, the gap in r²SCAN of a compound with moments on an open d shell can be several times too narrow."]}, "run_times": {"this_property": ["HSE06 single point with band energies (52 atoms, 8 k-points, bands at 5 k-points, spin-polarised): 82 s on 32 vCPUs (AMD EPYC).", "r²SCAN single point with independent-particle optics (52 atoms, 120 k-points, 429 bands, k·p interpolation between the k-points, spin-polarised): 4.7 min on 16 vCPUs (AMD EPYC).", "r²SCAN single point with independent-particle optics (52 atoms, 120 k-points, 1 k-point for the optics, 60 empty bands, spin-polarised): 6.2 min on 16 vCPUs (AMD EPYC).", "Together these used 3.6 vCPU-hours."]}}